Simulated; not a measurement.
{"formula": "InIr2Te3", "space_group": "P-3m1", "property": "relaxed structure and formation energy", "method": {"name": "r²SCAN+rVV10", "program": "our DFT code"}, "notes": ["A learned potential took the relaxation's first steps, and DFT finished it. No distortion of lower symmetry was looked for, except any that an order of spins or orbitals brings, so the crystal may be unstable against one.", "The values with spin–orbit coupling rest on a further run, with no atom moved. All the others leave it out. In our tests on six compounds, our DFT code and VASP differed by 0.01 eV per atom on average in the coupling's effect on the formation energy.", "The hull is built from a list of measured and predicted phases of these elements, in the same method. Most of those were relaxed by a learned potential and then loosely by DFT, which in a few left the potential's cell as it was.", "In our tests the cohesive energies of 22 transition metals missed by 0.4 eV per atom on average, and a compound carries its elements' errors in proportion.", "The states at the Fermi level are averaged over about 0.1 eV.", "A label such as Ir1 counts that element's sites, in the structure's order.", "The formation energy is relative to fcc In, fcc Ir and trigonal Te.", "Our list of phases has no other structure of this formula, so none was compared."], "structure": {"cell": {"a": 7.739, "c": 5.512}, "sites": [["In", "2d", "1/3", "2/3", 0.2866], ["Ir", "1a", 0, 0, 0], ["Ir", "3e", 0.5, 0, 0], ["Te", "6i", 0.1706, 0.8294, 0.7465]], "relaxed_in": "r²SCAN+rVV10", "before_relaxation": {"source": "a calculated one from the Alexandria database", "space_group": "P-3m1", "cell": {"a": 7.834, "c": 5.597}, "sites": [["In", "2d", "1/3", "2/3", 0.286], ["Ir", "1a", 0, 0, 0], ["Ir", "3e", 0.5, 0, 0], ["Te", "6i", 0.1703, 0.8297, 0.7503]]}}, "values": {"formation_energy_eV_per_atom": -0.232, "energy_above_hull_meV_per_atom": 112, "cohesive_energy_eV_per_atom": 4.46, "band_gap_eV": 0.0, "states_at_fermi_level_per_eV_per_atom": 0.58, "unenhanced_sommerfeld_coefficient_mJ_per_K2_per_mol_of_atoms": 1.37, "density_g_per_cm3": 10.25, "volume_Å3_per_atom": 23.82, "magnetic_order": "none", "formation_energy_with_spin_orbit_eV_per_atom": -0.22, "band_gap_with_spin_orbit_eV": 0.0, "states_at_fermi_level_with_spin_orbit_per_eV_per_atom": 0.63, "dimensions_of_bonding": 3, "is_polar": false, "nearest_neighbours_Å": {"Ir–Te": 2.61, "In–Ir": 2.74}, "neighbours": {"In": "3 Ir at 2.74 Å and 3 Te at 3.34 Å [3 more Te at 3.69 Å]", "Ir1": "6 Te at 2.68 Å [IrTe₆ octahedron, angles 85 to 95°]", "Ir2": "4 Te at 2.61 Å and 2 In at 2.74 Å", "Te": "3 Ir (2 at 2.61 and 1 at 2.68 Å) and 1 In at 3.34 Å"}, "shortest_distances_of_other_pairs_Å": {"Ir–Ir": 3.87}, "lowest_mixture_of_other_formulas": [{"formula": "InIr3Te5", "space_group": "P2/m", "share_of_atoms": 0.889, "formation_energy_eV_per_atom": -0.354, "structure_is_by_analogy": true}, {"formula": "Ir3In5", "space_group": "I4/m", "share_of_atoms": 0.099, "formation_energy_eV_per_atom": -0.247, "structure_is_from": "our own calculations"}, {"formula": "InTe", "space_group": "R3m", "share_of_atoms": 0.012, "formation_energy_eV_per_atom": -0.439, "structure_is_by_analogy": true}], "energy_above_that_mixture_meV_per_atom": 112}, "notes_on_the_results": {"notes": ["Through its 3 Te, In shares edges with 3 Ir, and corners with 3 Ir. Through its 6 Te, Ir1 shares edges with 6 Ir, and corners with 6 In. Through its 4 Te, Ir2 shares edges with 2 In and 2 Ir, and corners with 4 Ir (Ir–Te–Ir 96°).", "No lower state came from starting with parallel or opposed spins."], "on_the_method": {"known_error": "On compounds with a large volume per atom in our tests, it missed measured formation enthalpies by 0.06 eV per atom and volumes by 1.7% on average. Its competing phases and elements may have used any of our builds. Put on one zero, their energies agreed within 0.13 meV per atom in nine of ten, but about one magnetic run in fifty ended in another state."}}, "run_times": {"relaxation_and_ground_state": ["The learned potential PET-MAD, first guess at the structure, which DFT may not use (12 atoms): 18 s on 4 vCPUs (AMD EPYC).", "Our DFT code, r²SCAN+rVV10 single point, 2 runs (12 atoms): 17 s (144 k-points, light settings) and 23 s (36 k-points, spin-polarised) on 4 vCPUs (Intel Xeon).", "Our DFT code, r²SCAN+rVV10 single point, 8 runs (spin-polarised, light settings): from 11 s to 23 s (both of those: 12 atoms, 144 k-points) on 16 vCPUs (Intel Xeon), summing to 2.3 min.", "Our DFT code, r²SCAN+rVV10 relaxation, 2 runs (12 atoms): 20 s (175 k-points, 7 steps) and 21 s (432 k-points, 4 steps) on 16 vCPUs (Intel Xeon).", "Our DFT code, r²SCAN+rVV10 single point with band energies (12 atoms, 175 k-points, bands at 118 k-points): 21 s on 16 vCPUs (Intel Xeon).", "Our DFT code, r²SCAN+rVV10 single point with density of states (12 atoms, 72 k-points, 576-point k-mesh for the density of states): 12 s on 16 vCPUs (Intel Xeon).", "Our DFT code, r²SCAN+rVV10+SOC single point with density of states (12 atoms, 72 k-points, 576-point k-mesh for the density of states): 44 s on 16 vCPUs (Intel Xeon).", "Together these used 72 vCPU-minutes."]}}